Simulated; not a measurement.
{"defect": "a vacancy of O", "place": "8.6 Å from the electrode's outer plane at interface 1, in the amorphous Ta₂O₅", "stack": "amorphous Ta₂O₅ between TiN(001) electrodes with 5.2 more O per nm²", "series": ["A vacancy of O, in a stack of amorphous Ta₂O₅ between TiN(001) electrodes with 5.2 more O per nm², by its depth"], "model": "The clean cell has 282 atoms and an area of 116 Å², with sides of 10.8 and 10.8 Å. It repeats the electrode and the oxide with no vacuum, so it's a shorted capacitor with two interfaces, whose outer planes of metal are 21.3 Å apart. The electrode is 5 atomic planes of rock-salt TiN(001). It has r²SCAN's lattice. The oxide has 6 O atoms beyond its formula for each interface. So thin a glass lies partly in layers along the electrodes. The learned potential PET-MAD melted the oxide and cooled it over 19 ps to its bulk's density, with springs that kept the electrode whole and the layers from mixing. r²SCAN took the lowest of 3 such stacks, tried 28 local disturbances on it (none of the last round lowered it by over 0.06 eV), and relaxed its atoms and period. It is one model, and a real interface has many structures. A barrier comes from a straight line through the oxide's inner potentials, extended towards the metal, though in a glass they can bend. ", "method": "Plane-wave PAW DFT, with waves that fade out about a cutoff of 510 eV and end at 561, a shifted 2×2×1 k-mesh and 0.2 eV of Gaussian smearing, extrapolated to none. The meta-GGA r²SCAN and the screened hybrid HSE06 each relaxed all the atoms, and the meta-GGA LAK is a single point on r²SCAN's structures. Each functional's last run had a search for lower electronic states, and a free spin unless a note says otherwise. A hybrid gives the oxide the widest gap of these, and is the least suited to the metal. The learned potential PET-MAD relaxed 11 starts at this site. r²SCAN relaxed 2 of the resulting forms and the unrelaxed site, and then the lowest with its ions moved as for a higher and a lower charge. HSE06 began from r²SCAN's lowest, from any near rival of another charge, from the unrelaxed site, and with those moves if a level lay near the Fermi level. Before r²SCAN's lowest form was chosen, another learned potential relaxed 64 distortions of the best so far, which gave no new form to try. The lattice is the clean stack's. Every formation energy includes r²SCAN's step to a 4×4×1 mesh, which is +0.12 eV. The oxide's band edges are its bulk's in the same functional, lined up by the potential at its inner atoms. A glass's lie in the tails of its bands. The cell is neutral, so any charge on the defect comes from the electrodes, whose Fermi level sets it. Every value is for this cell's 8.6 × 10¹³ defects per cm², with no correction to a lone defect. Inside the oxide that density favours smaller charges, lowers a positive defect's levels and raises a negative one's. No value has vibrations or temperature.", "known_errors": "Against 10 measured barriers for electrons, in stacks with stoichiometric interfaces, HSE06 was 1.34 eV off on average (42% of their size), mostly too low. That failed our check, as it did no better between like cases than predicting no change. Against 8 measured barriers for electrons, in stacks with oxidised interfaces, HSE06 was 0.80 eV off on average (25% of their size), mostly too low. That failed our check, as it did no better between like cases than predicting no change. A defect's shift of the barrier had the measured sign in 9 of 9 cases in HSE06, as a median over sites, though 7 of those medians were under 0.1 eV. No formation energy or size of a shift was checked. Where this model's barriers differ from a real gate's, a defect inside the oxide can take another charge there, and its energy differs by about its charge times that. In r²SCAN, doubling the cell's area (at one k-point) lowered the formation energies of charged defects inside the oxide by 0.07 to 0.21 eV in HfO₂ (four cases, averaging 3.5% of their mean size) and by 0.4 to 0.5 eV in SiO₂ (three, 23%). It moved two in amorphous Al₂O₃ by −0.1 and +0.7 eV, the second of which had rebuilt the small cell's glass, and two at an interface by up to 0.06 eV. A harder search, from other random starts, agreed within 0.02 eV in 22 of 23 sampled cases, and lowered one O vacancy in a glass by 1.4 eV (23%). Both used only PET-MAD. Further starts from another learned potential lowered 5 of 50 cases by over 0.1 eV, by a median of 0.4 eV (19%) and up to 4.8, and the method says whether this case had those. No search annealed, so a lower form can still be missed, above all in a glass.", "notes": ["In HSE06 and r²SCAN the bonding also changed over 5 Å from the defect (O164–Ta237 and O194–Ta224), which is particular to this model, and the bands' shifts include that dipole.", "By a continuum model that is good to about a factor of two, with a charge of +2 its periodic copies raise the formation energy by roughly 0.2 eV, against a lone defect's between the same electrodes."], "conventions": "A formation energy exchanges atoms with O₂ molecules. Edges and peaks count from the Fermi level, and the near atoms' places from the defect, with z rising through the oxide from interface 1 to 2. The barrier runs from the Fermi level to the oxide's conduction edge, and HSE06's is for its own relaxed stack. The bands' shift fades towards a far electrode because the two are shorted. A peak is one in the density of Kohn–Sham states on the oxide's atoms near the defect, between −5 and +2.8 eV, and isn't a charge transition level. An orbital of both spins that lay wholly on those atoms would count as two states. The defect's charge state counts from the clean site, and is inferred from the count of electrons, the spin and the electrode's gain of Bader electrons, where those agree. Other charge states are given if they were found within 0.7 eV in r²SCAN, or 0.35 in HSE06. The electrode's gain is a tenth to four fifths of the charge, since the oxide's polarisation offsets part of it, and its outer layer can take part. The energy of moving this site's O atom elsewhere is the vacancy's formation energy plus that of the O in its new place, in a separate cell with r²SCAN's structure, so the two don't interact. A negative scavenging energy means that the electrode's interior would take it. An O that is added at the interface often takes another's site and pushes that one along it or into the oxide, so its energy depends on this model's structure.", "the_site_in_the_clean_stack_in_r²SCAN": [{"atom": "O241", "bonds_angstrom": ["Ta 2.04", "Ta 2.10", "Ta 2.21"], "bader_charge": -1.28}], "formation_energy_eV": {"HSE06": 3.72, "LAK": 4.69, "r²SCAN": 4.17}, "inferred_charge_state": {"HSE06": "+2", "LAK": "+2", "r²SCAN": "+2"}, "scavenging_energies_eV": {"on an inner site of the electrode's N, which is pushed towards the interface or into it": {"HSE06": 3.95, "LAK": 5.04, "r²SCAN": 4.34}, "in a vacancy of N that the electrode already has": {"HSE06": -0.55, "LAK": 0.09, "r²SCAN": -0.55}}, "moving_its_O_to_the_nearer_interface_eV": {"HSE06": 2.63, "LAK": 3.11, "r²SCAN": 2.68}, "electron_barrier_of_the_clean_interface_eV": {"HSE06": 1.32, "LAK": 1.17, "r²SCAN": 1.09}, "agreement_of_the_functionals": {"formation_energy": "the same sign in all, with a spread of 0.97 eV, or 23% of its mean size"}, "relaxed_structure": {"HSE06": {"bonds_angstrom": {"Ta262": {"O258": 1.82, "O205": 1.87, "O142": 1.94, "O163": 2.03, "O276": 2.06}, "Ta160": {"O188": 1.9, "O246": 1.92, "O144": 1.96, "O208": 1.96, "O152": 2.1, "O158": 2.11}, "Ta153": {"O144": 1.86, "O201": 1.95, "O132": 1.96, "O142": 1.99, "O177": 2.0, "O171": 2.23}}, "distances_across_the_vacancy_angstrom": {"Ta262–Ta153": {"now": 3.72, "clean": 3.33}, "Ta160–Ta153": {"now": 3.81, "clean": 3.43}, "Ta262–Ta160": {"now": 4.86, "clean": 4.05}}, "new_bonds_between_host_atoms_angstrom": {"O163–Ta231": 2.15, "O164–Ta237": 2.66, "O197–Ta231": 2.27, "Ta262–O276": 2.06}, "broken_bonds_angstrom": {"O144–Ta151": 3.68, "O194–Ta224": 3.13, "Ta228–O276": 3.43}, "largest_move_of_a_host_atom_angstrom": {"within 5 Å": 1.29, "beyond": 0.65}, "near_atoms_angstrom": {"O144": [-0.02, -1.01, 0.58], "Ta153": [1.36, -1.57, -0.54], "O142": [1.55, 0.09, -1.61], "Ta160": [-1.23, -0.27, 1.93], "O258": [-0.7, 2.12, -0.92], "O246": [-1.6, 1.57, 1.52], "Ta262": [0.6, 1.71, -2.12], "O188": [-2.61, -0.84, 0.75], "O132": [2.69, -0.77, 0.67], "O177": [0.2, -2.32, -1.98], "O208": [0.34, -0.32, 3.1], "O205": [-0.41, 0.89, -3.46], "O267": [-3.32, 1.55, -0.86], "Ta204": [-2.21, 3.07, 0.0], "O201": [1.7, -3.46, -0.17], "O163": [1.93, 3.11, -1.48], "Ta135": [-3.94, -0.1, -0.41], "O152": [-1.84, -1.81, 3.22], "O171": [3.22, -2.17, -1.62], "O158": [-2.42, 0.44, 3.51], "O276": [0.48, 3.29, -3.43]}}, "r²SCAN": {"bonds_angstrom": {"Ta262": {"O258": 1.83, "O205": 1.88, "O142": 1.95, "O163": 2.03, "O276": 2.06}, "Ta160": {"O188": 1.91, "O246": 1.92, "O144": 1.96, "O208": 1.96, "O152": 2.12, "O158": 2.12}, "Ta153": {"O144": 1.87, "O201": 1.95, "O132": 1.97, "O142": 2.0, "O177": 2.0, "O171": 2.23}}, "distances_across_the_vacancy_angstrom": {"Ta262–Ta153": {"now": 3.72, "clean": 3.34}, "Ta160–Ta153": {"now": 3.81, "clean": 3.45}, "Ta262–Ta160": {"now": 4.84, "clean": 4.0}}, "new_bonds_between_host_atoms_angstrom": {"O163–Ta231": 2.15, "O164–Ta237": 2.67, "Ta262–O276": 2.06}, "broken_bonds_angstrom": {"O144–Ta151": 3.67, "O194–Ta224": 3.1, "Ta228–O276": 3.44}, "largest_move_of_a_host_atom_angstrom": {"within 5 Å": 1.27, "beyond": 0.55}}}, "other_minima_without_the_electronic_search": {"HSE06": [{"eV_higher": 0.52}], "r²SCAN": [{"eV_higher": 0.4}]}, "electrons": {"HSE06": {"oxide_edges_nearest_the_defect_in_the_clean_stack_eV": {"valence": -3.26, "conduction": 1.52}, "those_edges_as_the_layer_of_defects_shifts_them_eV": {"valence": -3.66, "conduction": 1.12}, "peaks_that_it_adds_in_that_gap": "none found", "bader_electrons_gained_by_the_electrode": 0.66, "bader_charges": {"Ta262": 3.03, "Ta160": 3.1, "Ta153": 3.11}, "their_changes_from_the_clean_stack": {"Ta262": -0.01, "Ta160": -0.03, "Ta153": -0.01}, "spin_on_the_near_atoms_muB": 0.0, "shift_of_the_oxide's_bands_eV_by_distance_from_that_interface": {"4 Å": -0.24, "7 Å": -0.35, "11 Å": -0.31, "14 Å": -0.3, "17 Å": -0.14}}, "LAK": {"oxide_edges_nearest_the_defect_in_the_clean_stack_eV": {"valence": -2.52, "conduction": 1.39}, "those_edges_as_the_layer_of_defects_shifts_them_eV": {"valence": -2.98, "conduction": 0.94}, "peaks_that_it_adds_in_that_gap": "none found", "bader_electrons_gained_by_the_electrode": 0.66, "bader_charges": {"Ta262": 3.04, "Ta160": 3.12, "Ta153": 3.13}, "their_changes_from_the_clean_stack": {"Ta262": -0.02, "Ta160": -0.03, "Ta153": 0.0}, "spin_on_the_near_atoms_muB": 0.0, "shift_of_the_oxide's_bands_eV_by_distance_from_that_interface": {"4 Å": -0.25, "7 Å": -0.42, "11 Å": -0.36, "14 Å": -0.34, "17 Å": -0.15}}, "r²SCAN": {"oxide_edges_nearest_the_defect_in_the_clean_stack_eV": {"valence": -2.42, "conduction": 1.31}, "those_edges_as_the_layer_of_defects_shifts_them_eV": {"valence": -2.86, "conduction": 0.87}, "peaks_that_it_adds_in_that_gap": "none found", "bader_electrons_gained_by_the_electrode": 0.64, "bader_charges": {"Ta262": 2.97, "Ta160": 3.04, "Ta153": 3.05}, "their_changes_from_the_clean_stack": {"Ta262": -0.01, "Ta160": -0.03, "Ta153": 0.0}, "spin_on_the_near_atoms_muB": 0.0, "shift_of_the_oxide's_bands_eV_by_distance_from_that_interface": {"4 Å": -0.24, "7 Å": -0.4, "11 Å": -0.35, "14 Å": -0.33, "17 Å": -0.14}}}, "run_times": ["search of the defect's forms with the learned potential PET-MAD, 5 runs (281 to 283 atoms): 94 to 570 s each on 16 vCPUs (AMD EPYC, Intel Xeon).", "relaxation with r²SCAN, 20 runs (281 to 283 atoms): 140 to 1,892 s each on 16 vCPUs (AMD EPYC, Intel Xeon).", "single point with r²SCAN, 12 runs (281 to 283 atoms): 302 to 1,835 s each on 32 vCPUs (AMD EPYC, Intel Xeon).", "relaxation with r²SCAN, 5 runs (281 atoms): 524 to 2,419 s each on 32 vCPUs (AMD EPYC, Intel Xeon).", "relaxations with a learned potential, and not DFT, 5 runs (281 to 283 atoms): 8 to 17 s each on one shared H100.", "single point with HSE06, 6 runs (281 to 283 atoms): 201 to 272 s each on one H200.", "relaxation with HSE06, 4 runs (281 to 282 atoms): 56 to 272 s each on one H200.", "single point with LAK, 6 runs (281 to 283 atoms): 669 to 1,601 s each on 32 vCPUs (AMD EPYC, Intel Xeon).", "survey of an interstitial's places with the learned potential PET-MAD, 2 runs (283 atoms): 75 to 298 s each on 16 vCPUs (AMD EPYC, Intel Xeon).", "single point with HSE06 (283 atoms): 294 s on one H100.", "single point with PBEsol, 5 runs (281 to 283 atoms): 450 to 1,125 s each on 32 vCPUs (AMD EPYC, Intel Xeon)."]}